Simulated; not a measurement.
{"formula": "GeO2", "space_group": "P3_121", "property": "point defect", "of": {"defect": "interstitial Li"}, "method": {"name": "HSE06 supercell at one k-point, with the atoms relaxed from where r²SCAN left them after a search in PBEsol, and corrected for its size, with r²SCAN's changes of energy in a larger supercell of 162 atoms", "program": "VASP 6.6.1, with our DFT code for the band gap and the permittivities, and pydefect 0.10.1 for the correction", "known_error": "This sort of defect wasn't checked systematically, but donors' levels deeper than 0.1 eV were 0.3 eV from measured ones on average, and anion vacancies' 0.5 eV; those tests had no larger supercell and no relaxation in the hybrid."}, "notes": ["Charges from +1 to −1 were calculated, in a supercell of 72 atoms whose images lie 10.0 Å apart. There, at one mean-value k-point, away from Γ, VASP relaxed 13 defect structures with PBEsol, and then, with r²SCAN, the best at each charge that the defect held. A relaxation stops, often at its first step in the second functional, once it is predicted to gain under 4 meV more in the first or 8 meV in the second, and that gain is counted. One that runs out of steps may have up to 50 meV left. The size correction (after Kumagai and Oba) uses a static permittivity of 5.9 to 6.0 by axis.", "Only the nearest neighbours are listed, so longer bonds may be left out.", "The remaining notes are on the crystal's structure and ground state.", "A real form can lie above another if it is made at high pressure or temperature. DFT can also misrank two forms, as r²SCAN puts rutile above anatase, and hcp Co above bcc.", "The gap in r²SCAN is typically 20 to 30% too narrow, by our tests."], "caution": "Some of these results are doubtful; see the notes after them.", "values": {"host_band_gap_eV": 5.59, "stable_charges": [1, 0], "further_charges_may_be_stable": true, "transition_levels": [{"charges": "+1/0", "above_valence_band_eV": 5.43, "below_conduction_band_eV": 0.16, "kind": "shallow donor"}]}, "structure": {"cell": {"a": 4.988, "c": 5.676}, "sites": [["Ge", "3a", 0.4511, 0, "1/3"], ["O", "6c", 0.093, 0.6969, 0.4233]], "relaxed_in": "r²SCAN", "starting_structure": "a measured one from the Crystallography Open Database"}, "ground_state": {"method": "r²SCAN", "program": "our DFT code", "energy_above_hull_meV_per_atom": 58, "magnetic_order": "none"}, "notes_on_the_results": {"notes": ["VASP then relaxed the perfect cell and two of the defect's structures in HSE06, on the same lattice. The perfect cell's atoms moved by up to 0.02 Å, which gained 0.11 eV, and the defect's structures were given the same moves beforehand. The valence-band top is the perfect cell's highest level, moved by r²SCAN's step from its k-point to the true top. The gap of 5.59 eV is HSE06's by our DFT code on r²SCAN's structure, plus the 0.13 eV by which relaxing widened it at the cell's k-point.", "With r²SCAN, VASP also relaxed the states that are stable or nearly so in a larger supercell, of 162 atoms whose images lie 14.3 Å apart, and corrected them likewise. That changed their energies by 0.00 eV at +1 and +0.06 eV at 0. HSE06 wasn't run in that cell, and its energies at those charges are given the same changes.", "As the Fermi level rises through the gap, the defect's charge goes from +1 to 0. (+1/0) is shallow: no deeper state of its electron was found, and a hydrogen-like model with a calculated band mass of 0.41 free-electron masses binds it by roughly 0.16 eV. No negative state was found to be stable in the gap (but no starting structure put a second electron into the first one's distortion).", "Counting from the valence-band top, the study from r²SCAN's energies, in HSE06's gap of 5.46 eV on r²SCAN's structure, has (+1/0) at 5.22 eV. That study's energy at a charge of 0 isn't plain r²SCAN's, whose self-interaction tends to spread a carrier. The trapped electron's energy is taken from its orbital, as calculated in the same structure without that carrier. Not all of that study's levels are settled.", "At a charge of +1, it has 4 O at 1.97 Å.", "The defect's own relaxation in HSE06 gained 0.01 eV at +1 and 0.01 eV at 0.", "A shallow level's depth isn't the hybrid's own, since the model takes its mass and permittivity from the study in r²SCAN. HSE06 often makes so wide a gap too narrow, by a few tenths of an eV or, in the widest, by over 2 eV, so levels may lie further from one edge or both than is given, and one just inside the true gap may be missed.", "The remaining notes are on the crystal's structure and ground state.", "The crystal lies 58 meV per atom above another structure of this formula, one from the Materials Project in space group P4_2/mnm."]}, "run_times": {"this_property": ["Our DFT code, r²SCAN single point (9 atoms, 100 k-points): 4 s on 4 vCPUs (AMD EPYC).", "Our DFT code, HSE06 single point with band energies (9 atoms, 4×4×4 k-mesh, bands at 3 k-points): 20 s on 16 vCPUs (AMD EPYC).", "Our DFT code, r²SCAN single point with band energies (9 atoms, 144 k-points, bands at 4 k-points): 5 s on 4 vCPUs (AMD EPYC).", "Our DFT code, r²SCAN DFPT Γ-point phonons, permittivity and Born charges with their ground state (9 atoms, 100 k-points, 100-point k-mesh for the density and further k-points of its own for the field's response): 9 s on 16 vCPUs (AMD EPYC).", "pydefect, finite-size charge corrections, 23 runs: 2 to 3 s each on 4 vCPUs, summing to 52 s.", "Its runs, timed or not, include those on the perfect crystal, and the semilocal search for the defect's structures."]}}